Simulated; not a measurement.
{"formula": "FePtSe4", "space_group": "C2/m", "property": "magnetocrystalline anisotropy and orbital moments", "method": {"name": "r²SCAN with spin–orbit coupling, in the projected form, by second variation, summed by tetrahedra", "program": "dft", "known_error": "On 20 ferromagnetic metals in our tests, given their measured structures and orders, it had the measured easy direction for 16 and the anisotropy constant within a factor of two for 10, but another order can reverse its sign. r²SCAN has no unique form for spins that can tilt. On 60 random magnets with small cells, in the DFT code but with smearing, older PAW data and coarser k-meshes, the spin–orbit part in its multicollinear form, which we trust less, differed from the projected form's by a median of 21%, and had the other sign for 6. In the projected form, second variation came within 10% of self-consistent runs for 56 of the 58 of those that had both."}, "notes": ["With so heavy an element, second variation can be a third off a self-consistent result.", "The anisotropy is for 0 K, and includes the dipolar energy. We haven't tested the orbital moments against measurements.", "An element's sites are numbered as they come in the structure.", "The remaining notes are on the crystal's structure and ground state.", "Without a U, r²SCAN+rVV10 can turn an insulating sulfide or selenide with moments into a metal, as r²SCAN did GaV₄S₈ in our tests, though most such metals had no gap in HSE06 either.", "r²SCAN+rVV10 can give a metal moments that are too large, or that the real one lacks, and can choose the wrong order."], "caution": "The crystal's structure or ground state is in some doubt; see the notes after the results.", "structure": {"cell": {"a": 12.33, "b": 3.633, "c": 6.314, "beta": 121.08}, "sites": [["Fe", "2a", 0, 0, 0], ["Pt", "2d", 0, 0.5, 0.5], ["Se", "4i", 0.1242, 0, 0.7999], ["Se", "4i", 0.3779, 0, 0.7188]], "relaxed_in": "r²SCAN+rVV10", "starting_structure": "a calculated one from the Alexandria database"}, "values": {"anisotropy_constant_MJ_per_m3": 0.77, "anisotropy_energy_meV_per_magnetic_atom": 0.58, "easy_axis": "[−0.02 −0.08 1]", "hard_axis": "[−0.02 1 0.01]", "direction_is_clear_of_the_k_point_error": true, "orbital_moments_μB": {"spins along [−0.02 −0.08 1]": {"Fe": 0.102}, "spins along [0.93 0.15 1]": {"Fe": 0.069}}}, "ground_state": {"method": "r²SCAN+rVV10", "program": "dft", "energy_above_hull_meV_per_atom": 68, "magnetic_order": "antiferromagnetic"}, "notes_on_the_results": {"notes": ["In the calculated order, spins are opposed in all of the Fe–Fe pairs at 3.63 Å. The real crystal's pattern can be another.", "Spin–orbit coupling is added to the collinear state by second variation. In r²SCAN the spin moments within atomic spheres are Fe ±2.12, Se1 ±0.03 μB.", "The easiest direction is [−0.02 −0.08 1]. Spins along [0.93 0.15 1] cost 0.58 meV per magnetic atom more, and along [−0.02 1 0.01], the hardest, 0.89. The barrier between the first two is K = 0.77 MJ/m³, to within about 0.05 from the k-points and how they are summed. The order has less symmetry than the crystal, and this is for the domain whose spins are reversed by the shortest step along [1 −1 2] and kept by that along [112].", "In meV per magnetic atom, the energy along [0.93 0.15 1] less that along [−0.02 −0.08 1] is made of +0.51 from spin–orbit coupling in second variation with smearing, +0.07 from removing the smearing and +0.00 from the dipolar fields between the atoms (without a sample's shape). Half the change in each element's spin–orbit energy is Fe +0.01, Pt +0.23, Se +0.25. That splits what two elements cause together equally between them, and would add up to the first part if second order were exact.", "Orbital moments are means over a site's atoms, projected on orthogonalised (Löwdin) atomic orbitals, in second variation, and positive where parallel to the atom's spin.", "The dipolar part is summed over the spin density of the run without spin–orbit coupling. It leaves out each atom's field on itself, taking an atom to be all the points that lie nearest to it.", "In its projected form, r²SCAN sees the spin density only along the direction that is being tested, so a tilt of the spins away from that direction has no exchange field.", "The finest k-mesh has 1,400 points. The directions' energies are summed on it by tetrahedra, which have no smearing but converge more slowly with the k-mesh. The density, the spin and orbital moments and the elements' shares have a Gaussian smearing of 0.1 eV. The PAW data and the cutoff, of 627 eV, are the defaults of the DFT code.", "The remaining notes are on the crystal's structure and ground state.", "Against the structure on which the magnetic orders were first compared, the lowest one's relaxation strains the crystal by up to 1.6%."]}, "run_times": {"this_property": ["r²SCAN single point (12 atoms, 175 k-points, spin-polarised): 50 s on 16 vCPUs (Intel Xeon).", "NumPy and SciPy, dipolar sum over the spin density: 5 s on 16 vCPUs (Intel Xeon).", "r²SCAN single point with force-theorem magnetic anisotropy, continued from the converged state (12 atoms, 175 k-points, 1,400-point k-mesh for the non-self-consistent bands, spin-polarised): 5.3 min on 16 vCPUs (Intel Xeon).", "Together these used 99 vCPU-minutes."]}}